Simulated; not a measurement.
{"formula": "RhOF", "space_group": "Pmmn", "property": "band gap under pressure", "method": {"name": "r²SCAN+rVV10, from cells of slightly less and more volume with the shape and atoms relaxed, at 0 K", "program": "dft", "known_error": "In our tests of r²SCAN on nine mostly stiff crystals without moments, the gap's dE/d ln V was on average 1.0 eV from the measured one and its dE/dP 7 meV per GPa, though a soft crystal's error per GPa can be many times that."}, "notes": ["Its molecules, chains or layers are only weakly bound to one another, so the modulus, and any slope per GPa, is rough."], "caution": "Some of these results are doubtful; see the notes after them.", "values": {"gap_slope_with_pressure_meV_per_GPa": -11.1, "gap_slope_with_log_volume_eV": 0.76, "least_direct_gap_slope_with_log_volume_eV": 0.76, "hydrostatic_bulk_modulus_GPa": 68.1}, "structure": {"origin_choice": 2, "cell": {"a": 3.087, "b": 4.016, "c": 5.502}, "sites": [["Rh", "2a", 0.25, 0.25, 0.157], ["O", "2b", 0.25, 0.75, 0.0806], ["F", "2b", 0.25, 0.75, 0.6058]], "relaxed_in": "r²SCAN+rVV10", "starting_structure": "a calculated one from the Open Quantum Materials Database"}, "ground_state": {"method": "r²SCAN+rVV10", "program": "dft", "energy_above_hull_meV_per_atom": 65, "band_gap_eV": 0.54, "magnetic_order": "none"}, "notes_on_the_results": {"notes": ["With 2% less and more volume (steps of 0.02 in ln V), and the shape and atoms relaxed, the pressure changes by +1.54 and −1.18 GPa, which is a bulk modulus of 68.1 GPa. Each 1% of volume changes a by 0.11%, b by 0.11% and c by 0.79%.", "The r²SCAN+rVV10 gap changes by −16 meV when squeezed and by +14 meV when stretched, so dE/d ln V is 0.76 eV and dE/dP is −11.1 meV per GPa.", "The gap stays direct, so the least direct gap has nearly the same slope.", "A slope of under 1 eV in the volume is within the method's error, so even its sign is unsure.", "The remaining notes are on the crystal's structure and ground state.", "In our tests on compounds of Rh, Ir, Pd, Pt or Au with oxygen or a halogen, so narrow a gap in r²SCAN+rVV10 was typically 45 to 65% narrower than HSE06's, which may itself be too wide."]}, "run_times": {"this_property": ["r²SCAN+rVV10 relaxation in a fixed cell, 8 runs (6 atoms, 540 k-points): from 5 s (2 steps) to 8 s (4 steps) on 16 vCPUs (AMD EPYC), summing to 54 s.", "r²SCAN+rVV10 single point with band energies, 3 runs (6 atoms, bands at 87 k-points): from 6 s (320 k-points) to 8 s (300 k-points) on 4 vCPUs (AMD EPYC), summing to 22 s.", "Together these used 16 vCPU-minutes."]}}